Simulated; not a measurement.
{"formula": "Sr2CdWO6", "space_group": "P2_1/c", "property": "infrared spectrum", "method": {"name": "r²SCAN, from the harmonic vibrations at Γ and the Born charges", "program": "dft", "known_error": "In our tests of r²SCAN on 200 measured infrared and Raman lines of 41 crystals, half of the frequencies were within 1.6% and nine in ten within 7%, soft ones worst, but no intensity was compared with a measurement."}, "notes": ["By symmetry, the optical modes are 12Ag + 12Bg, seen in Raman spectra alone; and 17Au + 16Bu, seen in infrared spectra alone.", "Only a few kinds of bond are examined in naming a mode's motion, so it may also stretch others.", "The lines are at their harmonic, transverse frequencies. Stability away from Γ wasn't calculated. Intensities are areas, averaged over directions and for a mole of the formula as it's written. A relative one has the largest as 100, and is null where symmetry forbids the line. Brackets give the direction of the field that is absorbed. Only the main shares of the kinetic energy are given.", "The values leave out spin–orbit coupling.", "The remaining notes are on the crystal's structure and ground state.", "In a wide-gap oxide of Ti, V, Nb, Ta, Mo or W, the gap in r²SCAN is typically 0 to 15% below the measured edge of absorption, by our tests.", "With spin–orbit coupling a gap in r²SCAN is usually too narrow, so it needn't be nearer the real one than the gap without."], "caution": "Some of these results are doubtful; see the notes after them.", "values": {"infrared_active_lines": 33, "strongest_line_cm-1": 578, "its_intensity_km_per_mol": 1347, "total_intensity_km_per_mol": 10400, "highest_polar_longitudinal_frequency_cm-1": 729, "lines": [{"frequency_cm-1": 74, "symmetry": "Au (∥ b)", "relative_intensity": 0, "raman_active": false, "kinetic_energy": "W 43%, Sr 34%"}, {"frequency_cm-1": 87, "symmetry": "Bu (⊥ b)", "relative_intensity": 1, "raman_active": false, "kinetic_energy": "W 54%, Sr 18%, Cd 15%", "motion": "shifts WO₆ groups"}, {"frequency_cm-1": 95, "symmetry": "Au (∥ b)", "relative_intensity": 2, "raman_active": false, "kinetic_energy": "Sr 47%, Cd 34%"}, {"frequency_cm-1": 98, "symmetry": "Bu (⊥ b)", "relative_intensity": 1, "raman_active": false, "kinetic_energy": "Cd 48%, Sr 47%"}, {"frequency_cm-1": 103, "symmetry": "Au (∥ b)", "relative_intensity": 0, "raman_active": false, "kinetic_energy": "Cd 34%, Sr 31%, W 30%"}, {"frequency_cm-1": 106, "symmetry": "Ag", "relative_intensity": null, "raman_active": true, "kinetic_energy": "Sr 87%"}, {"frequency_cm-1": 110, "symmetry": "Bg", "relative_intensity": null, "raman_active": true, "kinetic_energy": "Sr 84%, O 16%"}, {"frequency_cm-1": 111, "symmetry": "Au (∥ b)", "relative_intensity": 0, "raman_active": false, "kinetic_energy": "Cd 47%, Sr 42%"}, {"frequency_cm-1": 112, "symmetry": "Ag", "relative_intensity": null, "raman_active": true, "kinetic_energy": "Sr 50%, O 50%"}, {"frequency_cm-1": 124, "symmetry": "Bu (⊥ b)", "relative_intensity": 16, "raman_active": false, "kinetic_energy": "Sr 58%, O 19%"}, {"frequency_cm-1": 128, "symmetry": "Ag", "relative_intensity": null, "raman_active": true, "kinetic_energy": "Sr 91%"}, {"frequency_cm-1": 139, "symmetry": "Bu (⊥ b)", "relative_intensity": 1, "raman_active": false, "kinetic_energy": "Sr 53%, Cd 37%"}, {"frequency_cm-1": 140, "symmetry": "Au (∥ b)", "relative_intensity": 1, "raman_active": false, "kinetic_energy": "Cd 49%, Sr 40%"}, {"frequency_cm-1": 142, "symmetry": "Bg", "relative_intensity": null, "raman_active": true, "kinetic_energy": "Sr 90%"}, {"frequency_cm-1": 154, "symmetry": "Au (∥ b)", "relative_intensity": 29, "raman_active": false, "kinetic_energy": "W 28%, O 27%, Sr 26%"}, {"frequency_cm-1": 155, "symmetry": "Bg", "relative_intensity": null, "raman_active": true, "kinetic_energy": "Sr 67%, O 33%"}, {"frequency_cm-1": 156, "symmetry": "Bu (⊥ b)", "relative_intensity": 38, "raman_active": false, "kinetic_energy": "Cd 45%, O 29%"}, {"frequency_cm-1": 158, "symmetry": "Bg", "relative_intensity": null, "raman_active": true, "kinetic_energy": "O 81%, Sr 19%", "motion": "turns WO₆ groups"}, {"frequency_cm-1": 161, "symmetry": "Bu (⊥ b)", "relative_intensity": 33, "raman_active": false, "kinetic_energy": "Cd 62%, O 25%"}, {"frequency_cm-1": 175, "symmetry": "Bg", "relative_intensity": null, "raman_active": true, "kinetic_energy": "O 77%, Sr 23%", "motion": "turns WO₆ groups"}, {"frequency_cm-1": 176, "symmetry": "Au (∥ b)", "relative_intensity": 0, "raman_active": false, "kinetic_energy": "Cd 36%, O 35%, Sr 16%"}, {"frequency_cm-1": 179, "symmetry": "Ag", "relative_intensity": null, "raman_active": true, "kinetic_energy": "Sr 56%, O 44%"}, {"frequency_cm-1": 180, "symmetry": "Au (∥ b)", "relative_intensity": 13, "raman_active": false, "kinetic_energy": "Cd 35%, O 28%, W 25%"}, {"frequency_cm-1": 185, "symmetry": "Bu (⊥ b)", "relative_intensity": 4, "raman_active": false, "kinetic_energy": "Sr 29%, Cd 27%, W 24%"}, {"frequency_cm-1": 205, "symmetry": "Ag", "relative_intensity": null, "raman_active": true, "kinetic_energy": "O 90%", "motion": "turns WO₆ groups"}, {"frequency_cm-1": 233, "symmetry": "Au (∥ b)", "relative_intensity": 0, "raman_active": false, "kinetic_energy": "O 70%, W 15%", "motion": "bends WO₆ groups"}, {"frequency_cm-1": 245, "symmetry": "Bg", "relative_intensity": null, "raman_active": true, "kinetic_energy": "O 86%", "motion": "turns WO₆ groups"}, {"frequency_cm-1": 249, "symmetry": "Au (∥ b)", "relative_intensity": 0, "raman_active": false, "kinetic_energy": "O 88%", "motion": "bends WO₆ groups"}, {"frequency_cm-1": 251, "symmetry": "Bu (⊥ b)", "relative_intensity": 9, "raman_active": false, "kinetic_energy": "O 72%, W 21%", "motion": "bends WO₆ groups"}, {"frequency_cm-1": 258, "symmetry": "Bu (⊥ b)", "relative_intensity": 2, "raman_active": false, "kinetic_energy": "O 83%", "motion": "bends WO₆ groups"}, {"frequency_cm-1": 261, "symmetry": "Ag", "relative_intensity": null, "raman_active": true, "kinetic_energy": "O 95%", "motion": "turns WO₆ groups"}, {"frequency_cm-1": 287, "symmetry": "Au (∥ b)", "relative_intensity": 39, "raman_active": false, "kinetic_energy": "O 70%, W 22%", "motion": "bends WO₆ groups"}, {"frequency_cm-1": 291, "symmetry": "Bu (⊥ b)", "relative_intensity": 37, "raman_active": false, "kinetic_energy": "O 62%, W 27%", "motion": "bends WO₆ groups"}, {"frequency_cm-1": 302, "symmetry": "Au (∥ b)", "relative_intensity": 59, "raman_active": false, "kinetic_energy": "O 78%, W 19%", "motion": "bends WO₆ groups"}, {"frequency_cm-1": 319, "symmetry": "Bu (⊥ b)", "relative_intensity": 82, "raman_active": false, "kinetic_energy": "O 80%, W 17%", "motion": "bends WO₆ groups"}, {"frequency_cm-1": 327, "symmetry": "Bu (⊥ b)", "relative_intensity": 83, "raman_active": false, "kinetic_energy": "O 81%, W 16%", "motion": "bends WO₆ groups"}, {"frequency_cm-1": 371, "symmetry": "Au (∥ b)", "relative_intensity": 6, "raman_active": false, "kinetic_energy": "O 81%", "motion": "bends WO₆ groups"}, {"frequency_cm-1": 375, "symmetry": "Bu (⊥ b)", "relative_intensity": 3, "raman_active": false, "kinetic_energy": "O 85%", "motion": "bends WO₆ groups"}, {"frequency_cm-1": 391, "symmetry": "Ag", "relative_intensity": null, "raman_active": true, "kinetic_energy": "O 100%", "motion": "bends WO₆ groups"}, {"frequency_cm-1": 410, "symmetry": "Bg", "relative_intensity": null, "raman_active": true, "kinetic_energy": "O 99%", "motion": "bends WO₆ groups"}, {"frequency_cm-1": 428, "symmetry": "Au (∥ b)", "relative_intensity": 2, "raman_active": false, "kinetic_energy": "O 89%", "motion": "bends WO₆ groups"}, {"frequency_cm-1": 435, "symmetry": "Bg", "relative_intensity": null, "raman_active": true, "kinetic_energy": "O 100%", "motion": "bends WO₆ groups"}, {"frequency_cm-1": 436, "symmetry": "Ag", "relative_intensity": null, "raman_active": true, "kinetic_energy": "O 100%", "motion": "bends WO₆ groups"}, {"frequency_cm-1": 442, "symmetry": "Ag", "relative_intensity": null, "raman_active": true, "kinetic_energy": "O 100%", "motion": "bends WO₆ groups"}, {"frequency_cm-1": 461, "symmetry": "Bg", "relative_intensity": null, "raman_active": true, "kinetic_energy": "O 100%", "motion": "bends WO₆ groups"}, {"frequency_cm-1": 555, "symmetry": "Ag", "relative_intensity": null, "raman_active": true, "kinetic_energy": "O 100%", "motion": "stretches W–O antisymmetrically"}, {"frequency_cm-1": 557, "symmetry": "Bu (⊥ b)", "relative_intensity": 12, "raman_active": false, "kinetic_energy": "O 96%", "motion": "stretches W–O antisymmetrically"}, {"frequency_cm-1": 562, "symmetry": "Au (∥ b)", "relative_intensity": 99, "raman_active": false, "kinetic_energy": "O 97%", "motion": "stretches W–O antisymmetrically"}, {"frequency_cm-1": 565, "symmetry": "Bg", "relative_intensity": null, "raman_active": true, "kinetic_energy": "O 100%", "motion": "stretches W–O antisymmetrically"}, {"frequency_cm-1": 567, "symmetry": "Ag", "relative_intensity": null, "raman_active": true, "kinetic_energy": "O 100%", "motion": "stretches W–O antisymmetrically"}, {"frequency_cm-1": 578, "symmetry": "Au (∥ b)", "relative_intensity": 7, "raman_active": false, "kinetic_energy": "O 96%", "motion": "stretches W–O antisymmetrically"}, {"frequency_cm-1": 578, "symmetry": "Bu (⊥ b)", "relative_intensity": 100, "raman_active": false, "kinetic_energy": "O 97%", "motion": "stretches W–O antisymmetrically"}, {"frequency_cm-1": 582, "symmetry": "Bu (⊥ b)", "relative_intensity": 88, "raman_active": false, "kinetic_energy": "O 97%", "motion": "stretches W–O antisymmetrically"}, {"frequency_cm-1": 599, "symmetry": "Au (∥ b)", "relative_intensity": 0, "raman_active": false, "kinetic_energy": "O 92%", "motion": "stretches W–O antisymmetrically"}, {"frequency_cm-1": 702, "symmetry": "Bg", "relative_intensity": null, "raman_active": true, "kinetic_energy": "O 99%", "motion": "stretches W–O antisymmetrically"}, {"frequency_cm-1": 804, "symmetry": "Bg", "relative_intensity": null, "raman_active": true, "kinetic_energy": "O 100%", "motion": "stretches W–O symmetrically"}, {"frequency_cm-1": 816, "symmetry": "Ag", "relative_intensity": null, "raman_active": true, "kinetic_energy": "O 100%", "motion": "stretches W–O symmetrically"}]}, "structure": {"cell": {"a": 5.734, "b": 5.853, "c": 9.958, "beta": 125.19}, "sites": [["Sr", "4e", 0.2394, 0.0436, 0.7486], ["Cd", "2a", 0, 0, 0], ["W", "2d", 0.5, 0, 0.5], ["O", "4e", 0.1907, 0.187, 0.4609], ["O", "4e", 0.2702, 0.7314, 0.4531], ["O", "4e", 0.3536, 0.0266, 0.2718]], "relaxed_in": "r²SCAN", "starting_structure": "a calculated one from the Materials Project"}, "measured": ["The measured highest Raman-active phonon that isn't an LO mode is 824 cm⁻¹, by Raman scattering (Andrews et al., Dalton Transactions, 2015).", "A measured frequency includes anharmonicity, which a harmonic one leaves out, and a mode that the measurement doesn't see can lie higher."], "ground_state": {"method": "r²SCAN", "program": "dft", "energy_above_hull_meV_per_atom": 0, "magnetic_order": "none"}, "notes_on_the_results": {"notes": ["The second strongest line, at 562 cm⁻¹, is 99% as strong as the strongest, so a small error could make them change places.", "The Born charges, as means over directions and each element's atoms, are 2.52 for Sr, 2.94 for Cd, 7.46 for W and −2.57 for O. A line's dipole needn't follow from the mean Born charges, since their principal values run from −4.35 to −1.62 for O."]}, "run_times": {"this_property": ["r²SCAN DFPT Γ-point phonons, permittivity and Born charges with their ground state (20 atoms, 36 k-points, further k-points of its own for the field's response): 2.8 min on 4 vCPUs (Intel Xeon 6975P-C)."]}}